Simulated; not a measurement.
{"formula": "Cd4ZnSe5", "space_group": "R3m", "property": "orbital make-up of the electronic states", "method": {"name": "r²SCAN+rVV10, with Löwdin's projections of the states", "program": "our DFT code", "known_error": "In our tests on 61 crystals, our DFT code and VASP agreed within 0.05 eV on a centre and 1 point on a share nine times in ten, but another choice of orbitals often changes a share by 10 to 60% of itself, and typically moves a centre by 0.1 eV, or by 0.3 for an early metal's d and 0.7 for a metal's p."}, "notes": ["Our DFT code projects the states on free atoms' orbitals, made orthogonal by Löwdin's method, and our own script averages over energy, so counts and shares are approximate.", "A shell's centre is the mean energy of the middle 80% of its filled states, over all its element's atoms, and its marks are the means around their 10% and 90% points. Its count includes its share of the bonds, so a formally empty shell has one too.", "In our tests against measurement (in arXiv:1505.05245 and arXiv:2007.11150), r²SCAN put the d states of Zn and Cd 1.6 to 3.2 eV too high.", "Energies are from the valence-band top, and states are counted down to −17 eV. A shell may have gaps between its marks, so its centre is a mean and needn't be a level. Weight in a distant band can pull a mark far out, and the centre too.", "The shares of the highest filled and the lowest empty state are means over any states that are degenerate with them. Those within 0.3 eV can differ, since a flatter band nearby can outweigh that state.", "These states are calculated without spin–orbit coupling, which would split Se 4p."], "caution": "Some of these results are doubtful; see the notes after them.", "structure": {"cell": {"a": 4.24, "c": 52.34}, "sites": [["Cd", "3a", 0, 0, 0], ["Cd", "3a", 0, 0, 0.1965], ["Cd", "3a", 0, 0, 0.4018], ["Cd", "3a", 0, 0, 0.5983], ["Zn", "3a", 0, 0, 0.7986], ["Se", "3a", 0, 0, 0.0503], ["Se", "3a", 0, 0, 0.2468], ["Se", "3a", 0, 0, 0.4523], ["Se", "3a", 0, 0, 0.6485], ["Se", "3a", 0, 0, 0.8452]], "relaxed_in": "r²SCAN+rVV10", "starting_structure": "a calculated one from the Alexandria database"}, "values": {"filled_shells": {"Cd 4d": {"electrons_per_atom": 10.0, "centre_eV": -7.91, "lower_mark_eV": -8.1, "upper_mark_eV": -7.5}, "Zn 3d": {"electrons_per_atom": 10.0, "centre_eV": -6.4, "lower_mark_eV": -6.6, "upper_mark_eV": -6.2}, "Se 4p": {"electrons_per_atom": 5.2, "centre_eV": -2.14, "lower_mark_eV": -4.8, "upper_mark_eV": -0.7}}, "shares_within_0.3_eV_of_the_valence_band_top_percent": {"Se 4p": 92, "Cd 4d": 5, "Zn 3d": 1, "the rest": 2}, "shares_within_0.3_eV_of_the_conduction_band_bottom_percent": {"Se 4p": 10, "the rest": 90}, "shares_of_the_highest_filled_state_percent": {"Se 4p": 93, "Cd 4d": 6, "the rest": 1}, "shares_of_the_lowest_empty_state_percent": {"the rest": 100}}, "ground_state": {"method": "r²SCAN+rVV10", "program": "our DFT code", "energy_above_hull_meV_per_atom": 18, "magnetic_order": "none"}, "notes_on_the_results": {"notes": ["The rest of the states lies in shells that aren't named, such as most elements' outer s, or in no orbital, as between the atoms. At the conduction-band bottom it is so large that the named shells are a poor description. Most metals' empty p shells aren't projected on, so their neighbours' counts and shares take in part of that weight.", "The remaining notes are on the crystal's structure and ground state.", "At its size, the gap in r²SCAN+rVV10 is typically 20 to 40% too narrow, by our tests, and can be under half the real one."]}, "run_times": {"this_property": ["Our DFT code, r²SCAN+rVV10 single point with density of states (10 atoms, 7×7×7 k-mesh, 15×15×15 k-mesh for the density of states): 1.9 min on 16 vCPUs (AMD EPYC)."]}}